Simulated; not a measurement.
{"material": "V₂H on ZnO(0001)", "family": "contacts to zinc oxide and gallium oxide", "design": {"semiconductor": "ZnO", "face": "(0001)", "contact": "V2H"}, "name": "V₂H on ZnO(0001)", "semiconductor": "ZnO", "semiconductor_face": "(0001)", "contact": "V2H", "contact_structure": "relaxed from COD 2300580", "contact_space_group": "C2/m", "spin": "none, so any magnetic order is left out", "terminating_element": null, "segregated_element": null, "method": "Periodic cells of alternating semiconductor and contact, each with two interfaces and its own orientation of the contact, which takes the strain. The learned potential PET-MAD chose each cell's endings and arrangement. Our DFT code then relaxed all but the semiconductor's middle in r²SCAN (PAW, 480 eV). A barrier joins r²SCAN's Fermi level to the bulk's HSE06 band edges through the electrostatic potential in that middle, with spin–orbit coupling in the valence edge. It is the named face's, and the interface energy is the mean of that face's and the opposite one's. The interface energy is against the bulk semiconductor and the strained contact, whose strain energy is the learned potential's, at the chemical potentials given, which are in the middle of any range that is left free, and against the pure element for any added atoms. That with no reservoir has each cell at the potentials that favour it least, of those that the two crystals allow. A relaxation has settled once its forces are under 0.12 eV/Å and the next step promises under 0.03 eV, or once they are under 0.35 eV/Å and two steps have gained under 0.03 eV.", "check_against_measurements": {"summary": "This method failed its comparison with measurements on such contacts. Against published electron barriers of 28 contacts on ZnO and β-Ga₂O₃, it was 0.57 eV off (root mean square), and 0.28 eV too low on average. The difference between two contacts was 0.75 eV off, which is worse than the 0.25 eV of predicting none, as it makes barriers vary with the metal far more than measured ones do. Compounds and interface energies are unchecked. That comparison came before the search was made to favour stoichiometric faces, and a rerun of most of its cases was still worse than predicting none. The calculated gaps of ZnO and β-Ga₂O₃ are only 2.50 and 4.19 eV, against a measured 3.35 (as quoted in Allen's thesis, University of Canterbury, 2008) and 4.88 (as quoted by Mock et al., Physical Review B 96, 245205, 2017), so hole barriers are probably too low. So these values are this method's, and aren't known to be a real contact's.", "properties": {}}, "notes": ["on this polar face the barrier is rough, as the potential's slope in the semiconductor's middle is followed in a straight line to the face", "every interface is clean and at 0 K; the search lets the outer 3 to 4 Å of each crystal mix, which for a reactive metal can take up most or all of the contact, as that may be only 11 Å thick", "the search is short and can miss the lowest arrangement, and the barriers have no image lowering or band bending", "the k-mesh is shifted to leave out the zone's centre, so states at a band's very edge aren't sampled; a negative barrier means that the Fermi level lies in the band, and its size is rough", "VASP supplied the band edges' small steps from the k-mesh to the true extrema, and the spin–orbit shift", "in choosing the cells, any more or less O than a stoichiometric face has was priced at whichever end of the semiconductor's range of chemical potentials favours it least", "the search could add or remove outer atoms, so the element that meets the contact needn't be the one that usually ends this face"], "caution": "Some of these results are doubtful; see the notes after them.", "electron_barrier_eV": 0.09, "hole_barrier_eV": 2.41, "hse06_band_gap_eV": 2.5, "interface_energy_J_per_m2": -2.17, "interface_energy_with_no_reservoir_J_per_m2": 0.24, "values_are": "means over the cells", "cells_without_a_result": 0, "barrier_standard_error_eV": 0.51, "barrier_standard_error_is": "from these cells' scatter", "chemical_potentials_against_the_elements_eV": {"Zn": -1.64, "O": -1.64, "V": -0.13, "H": -0.27}, "cells": [{"contact_face": "(001)", "contact_strains_percent": [-2.4, -4.3], "area_angstrom2": 72.7, "formula": "H24O76V72Zn64", "electron_barrier_eV": 0.6, "hole_barrier_eV": 1.9, "interface_energy_J_per_m2": -2.53, "rough_electron_barrier_at_the_opposite_face_eV": -0.95, "k_mesh": [6, 2, 1], "largest_force_eV_per_angstrom": 0.088, "relaxation_settled": true, "thickest_mixed_layer_angstrom": 0.0, "contact_atoms": 96, "contact_atoms_over_3.6_angstrom_from_the_semiconductors": 52, "structure_from_the_learned_potential": {"lattice_angstrom": [[0.0, 5.61, 0.0], [-12.955, 0.0, 0.0], [-4.075, -2.325, 35.363]], "species": ["V", "V", "V", "V", "V", "V", "V", "V", "V", "V", "V", "V", "V", "V", "V", "V", "V", "V", "V", "V", "V", "V", "V", "V", "O", "O", "O", "O", "O", "O", "O", "O", "O", "O", "Zn", "Zn", "Zn", "Zn", "Zn", "Zn", "Zn", "Zn", "O", "O", "O", "O", "O", "O", "O", "O", "Zn", "Zn", "Zn", "Zn", "Zn", "Zn", "Zn", "Zn", "O", "O", "O", "O", "O", "O", "O", "O", "Zn", "Zn", "Zn", "Zn", "Zn", "Zn", "Zn", "Zn", "O", "O", "O", "O", "O", "O", "O", "O", "Zn", "Zn", "Zn", "Zn", "Zn", "Zn", "Zn", "Zn", "O", "O", "O", "O", "O", "O", "O", "O", "Zn", "Zn", "Zn", "Zn", "Zn", "Zn", "Zn", "Zn", "O", "O", "O", "O", "O", "O", "O", "O", "Zn", "Zn", "Zn", "Zn", "Zn", "Zn", "Zn", "Zn", "O", "O", "O", "O", "O", "O", "O", "O", "Zn", "Zn", "Zn", "Zn", "Zn", "Zn", "Zn", "Zn", "O", "O", "O", "O", "O", "O", "O", "O", "Zn", "Zn", "Zn", "Zn", "Zn", "Zn", "Zn", "Zn", "O", "O", "O", "O", "O", "O", "O", "O", "O", "O", "V", "V", "V", "V", "V", "V", "V", "V", "V", "V", "V", "V", "V", "V", "V", "V", "V", "V", "V", "V", "V", "V", "V", "V", "H", "H", "H", "H", "H", "H", "H", "H", "H", "H", "H", "H", "V", "V", "V", "V", "V", "V", "V", "V", "V", "V", "V", "V", "V", "V", "V", "V", "V", "V", "V", "V", "V", "V", "V", "V", "H", "H", "H", "H", "H", "H", "H", "H", "H", "H", "H", "H"], "cartesian_positions_angstrom": [[-9.6, 4.903, -14.95], [-7.427, 0.714, -14.937], [-0.96, 4.894, -14.908], [-0.957, 2.089, -14.891], [-11.766, 0.688, -14.919], [-7.435, 3.518, -14.929], [-11.765, 3.49, -14.914], [-5.269, 2.11, -14.91], [-9.605, 2.097, -14.917], [-5.268, 4.914, -14.908], [-3.11, 3.5, -14.886], [-3.112, 0.693, -14.886], [-7.478, 2.159, -12.817], [-9.574, 0.713, -12.813], [-0.921, 3.48, -12.738], [-7.486, 4.911, -12.832], [-3.104, 2.091, -12.76], [-0.931, 0.693, -12.745], [-9.647, 3.515, -12.786], [-11.738, 4.894, -12.776], [-5.301, 3.509, -12.758], [-11.746, 2.082, -12.758], [-3.132, 4.896, -12.745], [-5.313, 0.715, -12.768], [-1.607, 2.084, -11.392], [-10.187, 2.075, -11.59], [-1.611, 4.892, -11.566], [-8.141, 3.565, -11.58], [-6.024, 2.092, -11.56], [-6.057, 4.96, -11.536], [-3.829, 3.495, -11.397], [-12.351, 3.514, -11.392], [-12.351, 0.642, -11.442], [-3.83, 0.653, -11.406], [-10.984, 4.781, -10.261], [-4.713, 4.834, -10.147], [-8.39, 4.897, -10.149], [0.011, 2.032, -10.147], [-6.997, 1.539, -10.014], [-3.208, 2.039, -10.109], [-9.391, 1.482, -9.968], [-1.525, 4.786, -9.79], [-11.371, 4.679, -8.31], [-4.82, 4.697, -8.263], [-8.091, 4.577, -8.215], [-6.432, 1.831, -8.181], [-12.968, 1.907, -8.257], [-3.225, 1.915, -8.231], [-9.775, 1.839, -8.122], [-1.6, 4.722, -7.992], [-4.882, 2.825, -7.529], [-6.507, 5.552, -7.528], [-1.607, 2.784, -7.45], [-11.338, 2.852, -7.526], [-8.096, 2.744, -7.502], [-12.844, 0.065, -7.476], [-9.716, 5.534, -7.511], [-3.294, 0.068, -7.455], [-9.716, -0.019, -5.568], [-11.34, 2.814, -5.578], [-6.477, -0.016, -5.58], [-8.095, 2.785, -5.552], [-3.25, 0.017, -5.534], [-4.861, 2.812, -5.584], [0.018, 0.019, -5.549], [-1.618, 2.812, -5.528], [-11.328, 4.669, -4.877], [0.012, 1.884, -4.874], [-8.095, 4.656, -4.891], [-9.723, 1.856, -4.899], [-4.87, 4.669, -4.881], [-6.475, 1.853, -4.895], [-1.613, 4.697, -4.889], [-3.254, 1.89, -4.874], [-11.336, 4.675, -2.929], [0.0, 1.87, -2.929], [-8.097, 4.675, -2.929], [-9.716, 1.87, -2.929], [-4.858, 4.675, -2.929], [-6.478, 1.87, -2.929], [-1.619, 4.675, -2.929], [-3.239, 1.87, -2.929], [-9.716, 0.0, -2.296], [-11.336, 2.805, -2.296], [-6.478, 0.0, -2.296], [-8.097, 2.805, -2.296], [-3.239, 0.0, -2.296], [-4.858, 2.805, -2.296], [0.0, 0.0, -2.296], [-1.619, 2.805, -2.296], [-9.716, 0.0, -0.316], [-11.336, 2.805, -0.316], [-6.478, 0.0, -0.316], [-8.097, 2.805, -0.316], [-3.239, 0.0, -0.316], [-4.858, 2.805, -0.316], [0.0, 0.0, -0.316], [-1.619, 2.805, -0.316], [-11.336, 4.675, 0.316], [0.0, 1.87, 0.316], [-8.097, 4.675, 0.316], [-9.716, 1.87, 0.316], [-4.858, 4.675, 0.316], [-6.478, 1.87, 0.316], [-1.619, 4.675, 0.316], [-3.239, 1.87, 0.316], [-11.336, 4.675, 2.296], [0.0, 1.87, 2.296], [-8.097, 4.675, 2.296], [-9.716, 1.87, 2.296], [-4.858, 4.675, 2.296], [-6.478, 1.87, 2.296], [-1.619, 4.675, 2.296], [-3.239, 1.87, 2.296], [-9.716, 0.0, 2.929], [-11.336, 2.805, 2.929], [-6.478, 0.0, 2.929], [-8.097, 2.805, 2.929], [-3.239, 0.0, 2.929], [-4.858, 2.805, 2.929], [0.0, 0.0, 2.929], [-1.619, 2.805, 2.929], [-9.722, 0.012, 4.924], [-11.332, 2.817, 4.924], [-6.473, -0.008, 4.908], [-8.1, 2.813, 4.912], [-3.233, -0.016, 4.91], [-4.865, 2.789, 4.91], [0.003, 0.008, 4.912], [-1.625, 2.797, 4.907], [-11.343, 4.686, 5.543], [-0.001, 1.877, 5.523], [-8.097, 4.682, 5.522], [-9.711, 1.882, 5.542], [-4.856, 4.659, 5.509], [-6.492, 1.859, 5.515], [-1.606, 4.663, 5.515], [-3.242, 1.854, 5.508], [-1.596, 4.645, 7.497], [-6.503, 1.841, 7.497], [-0.014, 1.903, 7.508], [-8.085, 4.71, 7.507], [-4.834, 4.625, 7.499], [-3.266, 1.82, 7.499], [-9.689, 1.903, 7.544], [-11.364, 4.708, 7.546], [-8.06, 2.829, 8.17], [-0.04, 0.022, 8.174], [-9.707, 0.02, 8.102], [-6.451, 5.597, 8.153], [-1.65, 2.791, 8.151], [-11.35, 2.824, 8.103], [-4.879, 2.759, 8.079], [-3.221, 5.564, 8.079], [-2.69, -0.187, 10.048], [-5.402, 2.62, 10.052], [-2.568, 2.621, 10.045], [-5.523, -0.18, 10.048], [-0.247, 4.028, 10.057], [-7.846, 1.223, 10.056], [-10.869, 2.592, 10.096], [-10.18, -0.213, 10.098], [-0.251, 1.091, 10.062], [-7.841, 3.901, 10.061], [-1.852, 4.014, 11.221], [-6.247, 1.21, 11.222], [-1.855, 1.198, 11.217], [-6.244, 4.006, 11.217], [-8.431, -0.219, 11.234], [-12.628, 2.583, 11.238], [-4.014, 2.614, 11.286], [-4.076, -0.192, 11.286], [-8.41, 2.576, 11.303], [-12.653, -0.232, 11.31], [-10.533, 3.986, 11.359], [-10.534, 1.18, 11.359], [-6.242, -0.205, 13.378], [-1.911, 2.597, 13.381], [-6.242, 2.6, 13.39], [-1.909, -0.207, 13.39], [-4.08, 4.006, 13.383], [-4.081, 1.2, 13.383], [-8.389, 1.18, 13.442], [-12.716, 3.98, 13.442], [-8.389, 3.996, 13.442], [-12.715, 1.189, 13.443], [-10.557, -0.221, 13.477], [-10.55, 2.584, 13.474], [-11.85, -0.214, 14.688], [-11.855, 2.588, 14.673], [-1.069, 1.182, 14.64], [-3.215, -0.208, 14.612], [-1.071, 4.004, 14.638], [-3.208, 2.598, 14.619], [-5.394, 1.208, 14.6], [-7.519, -0.215, 14.642], [-5.39, 3.988, 14.603], [-7.52, 2.591, 14.65], [-9.663, 1.19, 14.694], [-9.662, 3.981, 14.694], [-8.83, -0.218, 15.875], [-8.83, 2.587, 15.881], [-11.003, 1.182, 15.878], [-0.225, -0.219, 15.864], [-11.004, 3.988, 15.876], [-0.225, 2.586, 15.857], [-2.384, 1.187, 15.845], [-4.534, -0.214, 15.837], [-2.384, 3.991, 15.844], [-4.533, 2.59, 15.837], [-6.678, 1.186, 15.856], [-6.678, 3.992, 15.856], [-11.058, -0.223, 18.014], [-11.056, 2.581, 18.011], [-0.278, 1.174, 18.004], [-2.438, -0.229, 18.004], [-0.275, 3.982, 18.0], [-2.436, 2.577, 17.997], [-4.583, 1.174, 18.007], [-6.728, -0.226, 18.022], [-4.585, 3.979, 18.004], [-6.728, 2.579, 18.02], [-8.885, 1.179, 18.022], [-8.884, 3.985, 18.019], [-12.396, -0.223, 19.198], [-12.383, 2.597, 19.194], [-1.612, 1.201, 19.194], [-3.757, -0.213, 19.215], [-1.606, 3.975, 19.195], [-3.76, 2.576, 19.201], [-5.894, 1.172, 19.233], [-8.048, -0.222, 19.227], [-5.894, 3.992, 19.233], [-8.053, 2.591, 19.223], [-10.212, 1.195, 19.214], [-10.203, 3.987, 19.215]]}, "structure_relaxed_in_r2scan": {"lattice_angstrom": [[0.0, 5.61, 0.0], [-12.955, 0.0, 0.0], [-4.156, -2.325, 35.295]], "species": ["V", "V", "V", "V", "V", "V", "V", "V", "V", "V", "V", "V", "V", "V", "V", "V", "V", "V", "V", "V", "V", "V", "V", "V", "O", "O", "O", "O", "O", "O", "O", "O", "O", "O", "Zn", "Zn", "Zn", "Zn", "Zn", "Zn", "Zn", "Zn", "O", "O", "O", "O", "O", "O", "O", "O", "Zn", "Zn", "Zn", "Zn", "Zn", "Zn", "Zn", "Zn", "O", "O", "O", "O", "O", "O", "O", "O", "Zn", "Zn", "Zn", "Zn", "Zn", "Zn", "Zn", "Zn", "O", "O", "O", "O", "O", "O", "O", "O", "Zn", "Zn", "Zn", "Zn", "Zn", "Zn", "Zn", "Zn", "O", "O", "O", "O", "O", "O", "O", "O", "Zn", "Zn", "Zn", "Zn", "Zn", "Zn", "Zn", "Zn", "O", "O", "O", "O", "O", "O", "O", "O", "Zn", "Zn", "Zn", "Zn", "Zn", "Zn", "Zn", "Zn", "O", "O", "O", "O", "O", "O", "O", "O", "Zn", "Zn", "Zn", "Zn", "Zn", "Zn", "Zn", "Zn", "O", "O", "O", "O", "O", "O", "O", "O", "Zn", "Zn", "Zn", "Zn", "Zn", "Zn", "Zn", "Zn", "O", "O", "O", "O", "O", "O", "O", "O", "O", "O", "V", "V", "V", "V", "V", "V", "V", "V", "V", "V", "V", "V", "V", "V", "V", "V", "V", "V", "V", "V", "V", "V", "V", "V", "H", "H", "H", "H", "H", "H", "H", "H", "H", "H", "H", "H", "V", "V", "V", "V", "V", "V", "V", "V", "V", "V", "V", "V", "V", "V", "V", "V", "V", "V", "V", "V", "V", "V", "V", "V", "H", "H", "H", "H", "H", "H", "H", "H", "H", "H", "H", "H"], "cartesian_positions_angstrom": [[-9.572, 4.923, -14.934], [-7.404, 0.719, -14.935], [-0.928, 4.904, -14.905], [-0.926, 2.101, -14.904], [-11.734, 0.694, -14.918], [-7.416, 3.523, -14.918], [-11.734, 3.507, -14.917], [-5.239, 2.118, -14.903], [-9.586, 2.104, -14.913], [-5.241, 4.918, -14.904], [-3.077, 3.506, -14.886], [-3.078, 0.704, -14.885], [-7.477, 2.159, -12.838], [-9.567, 0.712, -12.791], [-0.912, 3.492, -12.744], [-7.488, 4.921, -12.825], [-3.103, 2.099, -12.754], [-0.921, 0.708, -12.748], [-9.63, 3.523, -12.813], [-11.736, 4.903, -12.79], [-5.298, 3.515, -12.758], [-11.738, 2.102, -12.774], [-3.136, 4.906, -12.74], [-5.311, 0.722, -12.774], [-1.601, 2.103, -11.405], [-10.194, 2.112, -11.6], [-1.604, 4.907, -11.584], [-8.128, 3.548, -11.577], [-6.02, 2.1, -11.571], [-6.047, 4.963, -11.548], [-3.82, 3.506, -11.406], [-12.334, 3.538, -11.389], [-12.338, 0.665, -11.454], [-3.829, 0.666, -11.416], [-11.02, 4.796, -10.249], [-4.716, 4.831, -10.15], [-8.458, 4.865, -10.175], [0.017, 2.045, -10.159], [-7.016, 1.494, -10.066], [-3.199, 2.045, -10.121], [-9.465, 1.428, -9.983], [-1.521, 4.763, -9.804], [-11.386, 4.672, -8.287], [-4.84, 4.688, -8.258], [-8.105, 4.578, -8.216], [-6.466, 1.819, -8.21], [-12.976, 1.897, -8.256], [-3.239, 1.901, -8.226], [-9.771, 1.833, -8.117], [-1.612, 4.709, -7.991], [-4.9, 2.811, -7.554], [-6.519, 5.552, -7.537], [-1.62, 2.774, -7.455], [-11.35, 2.842, -7.535], [-8.102, 2.744, -7.51], [-12.866, 0.059, -7.474], [-9.727, 5.525, -7.508], [-3.302, 0.053, -7.461], [-9.717, -0.019, -5.555], [-11.341, 2.811, -5.569], [-6.484, -0.015, -5.574], [-8.098, 2.786, -5.547], [-3.257, 0.016, -5.525], [-4.869, 2.81, -5.586], [0.013, 0.02, -5.532], [-1.624, 2.809, -5.52], [-11.332, 4.668, -4.888], [0.009, 1.887, -4.884], [-8.096, 4.656, -4.901], [-9.726, 1.858, -4.91], [-4.875, 4.666, -4.895], [-6.476, 1.854, -4.907], [-1.619, 4.696, -4.901], [-3.261, 1.89, -4.888], [-11.336, 4.675, -2.929], [0.0, 1.87, -2.929], [-8.097, 4.675, -2.929], [-9.716, 1.87, -2.929], [-4.858, 4.675, -2.929], [-6.478, 1.87, -2.929], [-1.619, 4.675, -2.929], [-3.239, 1.87, -2.929], [-9.716, 0.0, -2.296], [-11.336, 2.805, -2.296], [-6.478, 0.0, -2.296], [-8.097, 2.805, -2.296], [-3.239, 0.0, -2.296], [-4.858, 2.805, -2.296], [0.0, 0.0, -2.296], [-1.619, 2.805, -2.296], [-9.716, 0.0, -0.316], [-11.336, 2.805, -0.316], [-6.478, 0.0, -0.316], [-8.097, 2.805, -0.316], [-3.239, 0.0, -0.316], [-4.858, 2.805, -0.316], [0.0, 0.0, -0.316], [-1.619, 2.805, -0.316], [-11.336, 4.675, 0.316], [0.0, 1.87, 0.316], [-8.097, 4.675, 0.316], [-9.716, 1.87, 0.316], [-4.858, 4.675, 0.316], [-6.478, 1.87, 0.316], [-1.619, 4.675, 0.316], [-3.239, 1.87, 0.316], [-11.336, 4.675, 2.296], [0.0, 1.87, 2.296], [-8.097, 4.675, 2.296], [-9.716, 1.87, 2.296], [-4.858, 4.675, 2.296], [-6.478, 1.87, 2.296], [-1.619, 4.675, 2.296], [-3.239, 1.87, 2.296], [-9.716, 0.0, 2.929], [-11.336, 2.805, 2.929], [-6.478, 0.0, 2.929], [-8.097, 2.805, 2.929], [-3.239, 0.0, 2.929], [-4.858, 2.805, 2.929], [0.0, 0.0, 2.929], [-1.619, 2.805, 2.929], [-9.721, 0.012, 4.913], [-11.328, 2.816, 4.913], [-6.472, -0.009, 4.895], [-8.098, 2.814, 4.898], [-3.231, -0.017, 4.898], [-4.865, 2.788, 4.898], [0.004, 0.009, 4.898], [-1.624, 2.795, 4.895], [-11.344, 4.688, 5.567], [0.002, 1.877, 5.547], [-8.095, 4.682, 5.549], [-9.705, 1.883, 5.568], [-4.856, 4.661, 5.527], [-6.494, 1.859, 5.537], [-1.601, 4.664, 5.534], [-3.24, 1.856, 5.526], [-1.585, 4.647, 7.497], [-6.505, 1.842, 7.5], [-0.012, 1.906, 7.511], [-8.078, 4.711, 7.514], [-4.831, 4.631, 7.498], [-3.261, 1.826, 7.497], [-9.674, 1.908, 7.55], [-11.37, 4.712, 7.548], [-8.048, 2.833, 8.244], [-0.04, 0.027, 8.24], [-9.704, 0.023, 8.136], [-6.45, 5.604, 8.207], [-1.64, 2.798, 8.198], [-11.342, 2.828, 8.14], [-4.88, 2.763, 8.102], [-3.212, 5.567, 8.098], [-2.676, -0.189, 10.048], [-5.386, 2.62, 10.055], [-2.557, 2.624, 10.045], [-5.506, -0.177, 10.049], [-0.244, 4.017, 10.066], [-7.818, 1.216, 10.072], [-10.842, 2.591, 10.089], [-10.189, -0.213, 10.086], [-0.244, 1.089, 10.074], [-7.817, 3.896, 10.079], [-1.828, 4.008, 11.241], [-6.237, 1.206, 11.25], [-1.835, 1.204, 11.233], [-6.23, 4.011, 11.244], [-8.412, -0.226, 11.268], [-12.604, 2.574, 11.26], [-3.996, 2.619, 11.282], [-4.062, -0.185, 11.274], [-8.388, 2.568, 11.343], [-12.624, -0.241, 11.329], [-10.504, 3.983, 11.352], [-10.505, 1.18, 11.352], [-6.22, -0.207, 13.385], [-1.882, 2.593, 13.38], [-6.224, 2.6, 13.4], [-1.877, -0.21, 13.394], [-4.054, 4.004, 13.388], [-4.055, 1.2, 13.388], [-8.384, 1.182, 13.451], [-12.688, 3.985, 13.445], [-8.384, 3.988, 13.451], [-12.688, 1.178, 13.445], [-10.541, -0.224, 13.477], [-10.543, 2.581, 13.479], [-11.838, -0.22, 14.689], [-11.845, 2.587, 14.683], [-1.051, 1.19, 14.64], [-3.216, -0.207, 14.592], [-1.051, 3.992, 14.638], [-3.208, 2.595, 14.6], [-5.369, 1.193, 14.614], [-7.506, -0.215, 14.647], [-5.368, 4.0, 14.615], [-7.516, 2.591, 14.647], [-9.673, 1.187, 14.684], [-9.674, 3.983, 14.681], [-8.843, -0.217, 15.847], [-8.845, 2.588, 15.853], [-11.018, 1.18, 15.854], [-0.24, -0.223, 15.832], [-11.017, 3.986, 15.851], [-0.242, 2.583, 15.831], [-2.396, 1.185, 15.815], [-4.541, -0.214, 15.805], [-2.393, 3.989, 15.816], [-4.537, 2.592, 15.809], [-6.687, 1.19, 15.835], [-6.689, 3.996, 15.835], [-11.085, -0.214, 17.987], [-11.079, 2.588, 17.985], [-0.299, 1.183, 17.975], [-2.456, -0.223, 17.972], [-0.297, 3.988, 17.978], [-2.457, 2.581, 17.972], [-4.605, 1.182, 17.978], [-6.754, -0.216, 17.991], [-4.609, 3.985, 17.978], [-6.761, 2.588, 17.995], [-8.912, 1.188, 17.998], [-8.911, 3.994, 17.996], [-12.424, -0.225, 19.168], [-12.411, 2.608, 19.163], [-1.628, 1.199, 19.164], [-3.782, -0.214, 19.167], [-1.63, 3.978, 19.16], [-3.784, 2.572, 19.168], [-5.924, 1.176, 19.189], [-8.069, -0.223, 19.198], [-5.929, 3.994, 19.187], [-8.07, 2.591, 19.202], [-10.24, 1.195, 19.19], [-10.224, 3.986, 19.192]]}}, {"contact_face": "(001)", "contact_strains_percent": [-1.6, -5.1], "area_angstrom2": 54.5, "formula": "H18O56V55Zn48", "electron_barrier_eV": -0.42, "hole_barrier_eV": 2.91, "interface_energy_J_per_m2": -1.81, "rough_electron_barrier_at_the_opposite_face_eV": -0.34, "k_mesh": [4, 4, 1], "largest_force_eV_per_angstrom": 0.069, "relaxation_settled": true, "thickest_mixed_layer_angstrom": 0.4, "contact_atoms": 73, "contact_atoms_over_3.6_angstrom_from_the_semiconductors": 40, "structure_from_the_learned_potential": {"lattice_angstrom": [[-6.478, 0.0, 0.0], [1.619, -8.415, 0.0], [2.41, 0.755, 35.496]], "species": ["V", "V", "V", "V", "V", "V", "V", "V", "V", "V", "V", "V", "V", "V", "V", "V", "V", "V", "O", "O", "O", "O", "O", "O", "O", "Zn", "Zn", "Zn", "Zn", "Zn", "Zn", "O", "O", "O", "O", "O", "O", "Zn", "Zn", "Zn", "Zn", "Zn", "Zn", "O", "O", "O", "O", "O", "O", "Zn", "Zn", "Zn", "Zn", "Zn", "Zn", "O", "O", "O", "O", "O", "O", "Zn", "Zn", "Zn", "Zn", "Zn", "Zn", "O", "O", "O", "O", "O", "O", "Zn", "Zn", "Zn", "Zn", "Zn", "Zn", "O", "O", "O", "O", "O", "O", "Zn", "Zn", "Zn", "Zn", "Zn", "Zn", "O", "O", "O", "O", "O", "O", "Zn", "Zn", "Zn", "Zn", "Zn", "Zn", "Zn", "Zn", "O", "O", "O", "O", "O", "O", "Zn", "Zn", "Zn", "Zn", "V", "O", "O", "O", "O", "O", "O", "O", "V", "V", "V", "V", "V", "V", "V", "V", "V", "V", "V", "V", "V", "V", "V", "V", "V", "V", "H", "H", "H", "H", "H", "H", "H", "H", "H", "V", "V", "V", "V", "V", "V", "V", "V", "V", "V", "V", "V", "V", "V", "V", "V", "V", "V", "H", "H", "H", "H", "H", "H", "H", "H", "H"], "cartesian_positions_angstrom": [[-5.551, -4.329, -14.923], [-4.998, -7.14, -14.911], [-6.076, -1.53, -14.911], [-1.401, -3.404, -14.911], [-3.736, -2.461, -14.901], [-1.931, -0.595, -14.903], [-0.862, -6.195, -14.901], [-3.202, -5.256, -14.894], [-2.647, -8.062, -14.891], [-5.31, -5.811, -12.82], [-3.542, -3.982, -12.794], [-3.989, -1.008, -12.782], [-5.786, -2.891, -12.783], [-1.726, -2.048, -12.772], [-2.939, -6.692, -12.76], [-6.364, -0.155, -12.761], [-0.589, -7.617, -12.74], [-1.138, -4.795, -12.726], [-4.422, -7.038, -11.583], [-5.43, -1.423, -11.577], [-1.352, -0.557, -11.568], [-0.754, -3.272, -11.508], [-2.063, -7.93, -11.458], [-0.234, -6.045, -11.441], [-2.665, -5.099, -11.423], [-1.678, -6.446, -10.146], [-3.481, -3.578, -10.093], [0.491, -3.806, -10.098], [-4.882, -5.971, -10.039], [-2.023, -1.436, -9.996], [-4.426, -1.214, -9.967], [-1.633, -6.542, -8.263], [-4.88, -6.55, -8.202], [-1.591, -0.949, -8.178], [-0.013, -3.704, -8.203], [-3.217, -3.785, -8.117], [-4.859, -0.912, -8.136], [1.611, -8.405, -7.535], [-0.02, -5.584, -7.525], [-1.585, -8.405, -7.507], [-3.254, -5.638, -7.482], [-1.618, -2.827, -7.477], [-4.847, -2.818, -7.475], [-3.241, -5.624, -5.54], [-4.858, -2.803, -5.534], [-0.008, -5.607, -5.577], [-1.618, -2.805, -5.529], [-1.612, -8.407, -5.562], [-0.001, 0.005, -5.568], [-4.872, -6.551, -4.895], [0.001, -3.744, -4.888], [-1.616, -6.546, -4.888], [-3.239, -3.747, -4.892], [-4.86, -0.924, -4.9], [-1.613, -0.932, -4.895], [-4.858, -6.545, -2.929], [0.0, -3.74, -2.929], [-1.619, -6.545, -2.929], [-3.239, -3.74, -2.929], [-4.858, -0.935, -2.929], [-1.619, -0.935, -2.929], [-3.239, -5.61, -2.296], [-4.858, -2.805, -2.296], [0.0, -5.61, -2.296], [-1.619, -2.805, -2.296], [-1.619, -8.415, -2.296], [0.0, 0.0, -2.296], [-3.239, -5.61, -0.316], [-4.858, -2.805, -0.316], [0.0, -5.61, -0.316], [-1.619, -2.805, -0.316], [-1.619, -8.415, -0.316], [0.0, 0.0, -0.316], [-4.858, -6.545, 0.316], [0.0, -3.74, 0.316], [-1.619, -6.545, 0.316], [-3.239, -3.74, 0.316], [-4.858, -0.935, 0.316], [-1.619, -0.935, 0.316], [-4.858, -6.545, 2.296], [0.0, -3.74, 2.296], [-1.619, -6.545, 2.296], [-3.239, -3.74, 2.296], [-4.858, -0.935, 2.296], [-1.619, -0.935, 2.296], [-3.239, -5.61, 2.929], [-4.858, -2.805, 2.929], [0.0, -5.61, 2.929], [-1.619, -2.805, 2.929], [-1.619, -8.415, 2.929], [0.0, 0.0, 2.929], [-3.254, -5.576, 4.91], [-4.867, -2.824, 4.938], [0.034, -5.62, 4.911], [-1.613, -2.831, 4.906], [-1.644, -8.426, 5.048], [0.004, 0.028, 4.958], [-4.832, -6.506, 5.564], [-0.01, -3.765, 5.535], [-1.622, -6.456, 5.433], [-3.231, -3.725, 5.562], [-4.918, -0.99, 5.468], [-1.578, -0.991, 5.45], [-3.259, 0.022, 7.49], [1.432, -8.296, 8.061], [-0.06, -3.812, 7.498], [-1.637, -6.512, 7.441], [-3.194, -3.702, 7.531], [-1.638, -0.975, 7.488], [-4.79, -6.46, 7.576], [-4.962, -1.041, 7.757], [-3.152, -5.557, 8.264], [-4.898, -3.17, 8.249], [-0.04, -5.645, 8.186], [-1.61, -2.811, 8.286], [-4.565, -0.771, 9.68], [-2.583, -4.936, 10.086], [-0.743, -2.841, 10.1], [-0.041, -5.825, 10.128], [-3.106, -1.874, 10.127], [-4.769, -8.34, 10.083], [-4.848, -3.808, 10.177], [-1.944, -7.712, 10.175], [-0.311, -1.428, 11.349], [0.12, -4.215, 11.329], [-2.188, -3.303, 11.334], [0.79, -7.019, 11.371], [-1.633, -6.101, 11.338], [-3.988, -5.103, 11.383], [-4.52, -2.386, 11.482], [-2.659, -0.482, 11.515], [-3.393, -7.912, 11.602], [-1.919, -4.702, 13.511], [0.414, -5.638, 13.52], [-0.135, -2.839, 13.532], [-4.273, -3.783, 13.54], [-2.455, -1.918, 13.572], [0.969, -8.447, 13.579], [-3.715, -6.555, 13.57], [-4.791, -0.963, 13.613], [-1.356, -7.487, 13.604], [-5.512, -4.012, 14.785], [-0.82, -5.904, 14.78], [-6.067, -1.243, 14.79], [-1.359, -3.141, 14.782], [-3.141, -4.961, 14.788], [-4.959, -6.876, 14.795], [-1.89, -0.279, 14.829], [-3.682, -2.173, 14.826], [-2.612, -7.768, 14.821], [-2.636, -3.422, 15.99], [-4.432, -5.288, 15.98], [-3.166, -0.618, 16.022], [-4.979, -2.494, 15.998], [-0.298, -4.359, 15.981], [-2.089, -6.221, 15.998], [-3.892, -8.093, 16.009], [-0.835, -1.556, 16.008], [0.25, -7.156, 16.007], [-4.76, -3.918, 18.139], [-0.074, -5.783, 18.153], [-5.297, -1.113, 18.15], [-0.621, -2.984, 18.145], [-2.419, -4.854, 18.142], [-4.215, -6.722, 18.146], [-1.153, -0.175, 18.162], [-2.957, -2.047, 18.152], [-1.872, -7.654, 18.157], [0.45, -4.23, 19.351], [-1.361, -6.078, 19.342], [-0.106, -1.41, 19.336], [-1.899, -3.289, 19.338], [-3.701, -5.148, 19.341], [0.984, -6.991, 19.353], [-2.437, -0.469, 19.348], [-4.238, -2.338, 19.346], [-3.164, -7.948, 19.338]]}, "structure_relaxed_in_r2scan": {"lattice_angstrom": [[-6.478, 0.0, 0.0], [1.619, -8.415, 0.0], [2.252, 0.971, 35.402]], "species": ["V", "V", "V", "V", "V", "V", "V", "V", "V", "V", "V", "V", "V", "V", "V", "V", "V", "V", "O", "O", "O", "O", "O", "O", "O", "Zn", "Zn", "Zn", "Zn", "Zn", "Zn", "O", "O", "O", "O", "O", "O", "Zn", "Zn", "Zn", "Zn", "Zn", "Zn", "O", "O", "O", "O", "O", "O", "Zn", "Zn", "Zn", "Zn", "Zn", "Zn", "O", "O", "O", "O", "O", "O", "Zn", "Zn", "Zn", "Zn", "Zn", "Zn", "O", "O", "O", "O", "O", "O", "Zn", "Zn", "Zn", "Zn", "Zn", "Zn", "O", "O", "O", "O", "O", "O", "Zn", "Zn", "Zn", "Zn", "Zn", "Zn", "O", "O", "O", "O", "O", "O", "Zn", "Zn", "Zn", "Zn", "Zn", "Zn", "Zn", "Zn", "O", "O", "O", "O", "O", "O", "Zn", "Zn", "Zn", "Zn", "V", "O", "O", "O", "O", "O", "O", "O", "V", "V", "V", "V", "V", "V", "V", "V", "V", "V", "V", "V", "V", "V", "V", "V", "V", "V", "H", "H", "H", "H", "H", "H", "H", "H", "H", "V", "V", "V", "V", "V", "V", "V", "V", "V", "V", "V", "V", "V", "V", "V", "V", "V", "V", "H", "H", "H", "H", "H", "H", "H", "H", "H"], "cartesian_positions_angstrom": [[-5.565, -4.312, -14.902], [-4.992, -7.096, -14.892], [-6.087, -1.514, -14.894], [-1.41, -3.374, -14.881], [-3.758, -2.441, -14.908], [-1.936, -0.559, -14.889], [-0.872, -6.175, -14.875], [-3.205, -5.216, -14.872], [-2.657, -8.046, -14.891], [-5.323, -5.714, -12.788], [-3.536, -3.874, -12.79], [-4.025, -0.954, -12.783], [-5.806, -2.828, -12.756], [-1.735, -1.963, -12.777], [-2.95, -6.622, -12.752], [-6.386, -0.084, -12.758], [-0.616, -7.547, -12.706], [-1.141, -4.721, -12.684], [-4.42, -6.982, -11.583], [-5.471, -1.343, -11.559], [-1.379, -0.475, -11.551], [-0.816, -3.165, -11.432], [-2.083, -7.886, -11.417], [-0.221, -5.965, -11.343], [-2.684, -5.042, -11.408], [-1.748, -6.4, -10.132], [-3.536, -3.604, -10.116], [0.494, -3.82, -10.137], [-4.982, -6.098, -10.0], [-1.927, -1.558, -10.05], [-4.35, -1.136, -10.027], [-1.634, -6.552, -8.239], [-4.899, -6.572, -8.152], [-1.58, -0.991, -8.208], [-0.012, -3.723, -8.21], [-3.224, -3.805, -8.127], [-4.826, -0.928, -8.168], [1.628, -8.454, -7.556], [-0.035, -5.582, -7.506], [-1.558, -8.426, -7.526], [-3.26, -5.652, -7.482], [-1.626, -2.854, -7.485], [-4.846, -2.827, -7.501], [-3.242, -5.634, -5.528], [-4.855, -2.81, -5.542], [-0.008, -5.614, -5.552], [-1.618, -2.818, -5.526], [-1.601, -8.42, -5.566], [0.006, -0.015, -5.57], [-4.87, -6.568, -4.907], [0.006, -3.745, -4.896], [-1.618, -6.559, -4.896], [-3.24, -3.756, -4.901], [-4.849, -0.933, -4.911], [-1.605, -0.943, -4.904], [-4.858, -6.545, -2.929], [0.0, -3.74, -2.929], [-1.619, -6.545, -2.929], [-3.239, -3.74, -2.929], [-4.858, -0.935, -2.929], [-1.619, -0.935, -2.929], [-3.239, -5.61, -2.296], [-4.858, -2.805, -2.296], [0.0, -5.61, -2.296], [-1.619, -2.805, -2.296], [-1.619, -8.415, -2.296], [0.0, 0.0, -2.296], [-3.239, -5.61, -0.316], [-4.858, -2.805, -0.316], [0.0, -5.61, -0.316], [-1.619, -2.805, -0.316], [-1.619, -8.415, -0.316], [0.0, 0.0, -0.316], [-4.858, -6.545, 0.316], [0.0, -3.74, 0.316], [-1.619, -6.545, 0.316], [-3.239, -3.74, 0.316], [-4.858, -0.935, 0.316], [-1.619, -0.935, 0.316], [-4.858, -6.545, 2.296], [0.0, -3.74, 2.296], [-1.619, -6.545, 2.296], [-3.239, -3.74, 2.296], [-4.858, -0.935, 2.296], [-1.619, -0.935, 2.296], [-3.239, -5.61, 2.929], [-4.858, -2.805, 2.929], [0.0, -5.61, 2.929], [-1.619, -2.805, 2.929], [-1.619, -8.415, 2.929], [0.0, 0.0, 2.929], [-3.198, -5.587, 4.896], [-4.819, -2.804, 4.926], [0.059, -5.622, 4.897], [-1.567, -2.799, 4.894], [-1.614, -8.441, 4.944], [0.045, 0.004, 4.964], [-4.795, -6.514, 5.542], [0.031, -3.752, 5.518], [-1.581, -6.532, 5.462], [-3.179, -3.721, 5.529], [-4.838, -0.972, 5.596], [-1.59, -0.952, 5.521], [-3.138, 0.086, 8.021], [1.575, -8.314, 8.017], [0.024, -3.796, 7.477], [-1.542, -6.52, 7.43], [-3.087, -3.707, 7.492], [-1.588, -0.947, 7.537], [-4.716, -6.46, 7.554], [-4.846, -1.024, 7.709], [-3.066, -5.56, 8.207], [-4.785, -3.199, 8.21], [0.048, -5.623, 8.176], [-1.526, -2.802, 8.298], [-4.74, -1.049, 9.807], [-2.604, -5.062, 10.055], [-0.747, -2.931, 10.115], [-0.035, -5.962, 10.089], [-3.114, -2.019, 10.167], [-4.811, -8.458, 10.082], [-4.888, -3.88, 10.143], [-1.982, -7.893, 10.062], [-0.337, -1.546, 11.444], [0.09, -4.355, 11.293], [-2.191, -3.426, 11.331], [0.766, -7.161, 11.352], [-1.665, -6.244, 11.3], [-4.003, -5.207, 11.348], [-4.554, -2.534, 11.533], [-2.7, -0.614, 11.48], [-3.411, -8.059, 11.593], [-1.949, -4.814, 13.483], [0.39, -5.73, 13.485], [-0.177, -2.95, 13.537], [-4.284, -3.884, 13.537], [-2.475, -1.996, 13.58], [0.965, -8.52, 13.602], [-3.727, -6.635, 13.538], [-4.812, -1.03, 13.658], [-1.354, -7.578, 13.573], [-5.534, -3.984, 14.8], [-0.859, -5.914, 14.749], [-6.17, -1.493, 14.662], [-1.364, -3.008, 14.852], [-3.188, -4.98, 14.769], [-5.009, -6.879, 14.75], [-1.947, -0.321, 14.795], [-3.695, -2.098, 14.868], [-2.663, -7.822, 14.759], [-2.698, -3.412, 15.939], [-4.501, -5.277, 15.944], [-3.232, -0.594, 15.994], [-5.037, -2.481, 15.964], [-0.368, -4.353, 15.936], [-2.155, -6.207, 15.94], [-3.945, -8.057, 15.986], [-0.878, -1.524, 15.981], [0.185, -7.143, 15.96], [-4.868, -3.774, 18.108], [-0.188, -5.636, 18.106], [-5.396, -0.972, 18.117], [-0.725, -2.844, 18.101], [-2.527, -4.713, 18.09], [-4.328, -6.582, 18.096], [-1.261, -0.037, 18.112], [-3.06, -1.908, 18.111], [-1.978, -7.517, 18.112], [0.309, -4.133, 19.271], [-1.5, -6.008, 19.244], [-0.21, -1.245, 19.304], [-2.013, -3.114, 19.305], [-3.812, -4.981, 19.306], [0.898, -6.756, 19.354], [-2.533, -0.243, 19.344], [-4.375, -2.227, 19.272], [-3.29, -7.846, 19.264]]}}], "notes_on_the_results": {"notes": ["in cell 2 one or more of the contact's atoms have at least four O neighbours, as in their oxide, which the mixed layer's thickness can miss; the barrier is that of this reacted interface", "in cells 1 and 2 the two interfaces together hold much more O than the semiconductor's formula gives, as the search could add and remove atoms; a real contact with less O to draw on could have another barrier", "at electron barriers under 0.37 eV the Fermi level is inside r²SCAN's own conduction band, whose electrons may hold the barrier up", "a negative interface energy may mean that the two crystals gain by reacting, or may come from where a free chemical potential was put in its range. The barrier is that of the arrangements found, and another search could give a different one", "the search could add or remove atoms at the chemical potentials given, as if from a reservoir, and the interface energy includes what that gained; had the two crystals been their only source, with pure elements left over, the same cells would give 0.24 J/m², or less if those elements reacted in turn"]}, "run_times": ["structure search with the learned potential PET-MAD, 6 runs (173 to 236 atoms): 659 to 888 s each on 16 vCPUs (AMD EPYC, Intel Xeon).", "r²SCAN relaxation in our DFT code, 2 runs (177 to 236 atoms): 335 to 577 s each on 16 vCPUs (AMD EPYC, Intel Xeon).", "r²SCAN single point in our DFT code (236 atoms): 2,333 s on 16 vCPUs (Intel Xeon).", "r²SCAN single point in our DFT code (177 atoms): 500 s on 16 vCPUs (Intel Xeon)."]}